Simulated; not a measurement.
{"film": "amorphous Nb₂O₅", "guest": "Tl", "charge": "+1", "method": "Plane-wave PAW DFT in our DFT code, at Γ, in fixed periodic cells with one added atom of the guest. Many starts were proposed by a learned potential, and r²SCAN found every structure here, with a cutoff of 330 eV, coarse grids and a held total spin. Energies are single points at those structures, with a free spin and the program's search for lower electronic states, in r²SCAN, r²SCAN+rVV10 and PBEsol at 570 eV, and in HSE06 and DD-PBE0 at 510 eV. (The cutoffs are smooth, and the program's warnings quote their upper ends, 10% higher.) Another method may prefer another site, spin or path than r²SCAN's. DD-PBE0 is PBE0 with 1/ε∞ of exact exchange, here 0.21. A full shell with a wide gap was tested for a magnetic state only in r²SCAN. There is no spin–orbit coupling, and no thermal or zero-point term. A cell's highest filled and lowest empty Kohn–Sham levels are given where they lie at the guest, shifted for its images, which can put them outside the gap.", "cells": "The film is modelled by 6 periodic cells, with no surface, which were chosen from 8 for a low energy and a wide gap. First the learned potential PET-MAD-S 1.6 quenched them from the melt at a median rate of about 60 K/ps, with springs to keep hot anions from pairing. r²SCAN, in an earlier build of our DFT code, then aged each by keeping whichever of over 100 local disturbances lowered it, and r²SCAN+rVV10 relaxed it to zero stress. This record uses 2 of them.", "check_against_measurements": "This film and charge haven't been checked. In the method's main check, which it missed, singly charged ions' barriers in SiO₂ and As₂Se₃ were about a quarter too low. Six looser comparisons were from 56% too low to 31% too high, and four disputed or doubtful measurements were missed by factors of 2 to 9.", "known_errors": "Cells' barriers scatter by a median 21% of their mean. A missed chain leaves a barrier too high, and a missed site too low. Searched twice as hard from another seed, 11 barriers under 2.8 eV moved by a mean of 7% (37% at worst). Higher ones are usually too high: 11 moved by a mean of 12% (39% at worst), mostly downwards. The RPA, at r²SCAN's structures, differed from 113 full shells' barriers by a mean of 4%, and VASP's r²SCAN from 14 barriers by 1%. In cells four times as large, 9 barriers at charge +1 moved by a mean of 1.4%, and 3 other saddles weren't found again. Real films have rarer and deeper traps, and other defects, than a few small cells do.", "film_alone": {"atoms_in_a_cell": {"Nb": 30, "O": 75}, "density_g_per_cm3": 4.68, "r²SCAN_permittivity_at_Γ_as_a_median_of_three_cells": {"static": 28.26, "optical": 4.8}, "gap_at_Γ_eV": {"r²SCAN": 3.12, "r²SCAN+rVV10": 3.12, "PBEsol": 2.72, "HSE06": 4.12, "DD-PBE0": 4.53}}, "definitions": "A cell's barrier is the highest top on the lowest chain of hops found that takes the guest from its lowest site to a site at least 10 Å away, and counts from the lowest site. The search, in r²SCAN, pulled the guest from the low sites in many directions, ran elastic bands between some of them, converged the saddles that mattered, and relaxed to both sides of each. The other methods were run only at the first site and r²SCAN's one or two highest tops, so they can miss their own highest. It's that atom's own barrier, with no field and no other defect. The charge is the whole cell's, and the barrier has no correction for its images. The film's strain energy is that of its atoms as they stand, with the guest taken away, over the untouched film. Its lasting change compares the last site with the first, each emptied and relaxed. Two of the film's atoms count as bonded up to 0.33 Å over their covalent radii's sum, unless both are Si, Ge, B or P and they share two or more N, O or C neighbours. A bond is listed as broken or made only if their distance also changes by over 0.5 Å, and a metal's contacts with metals, Si or Ge aren't listed.", "this_charge's_mean_energy_over_the_stablest_at_mid-gap_eV": {"r²SCAN": 0.0, "HSE06": 0.0}, "mean_barrier_eV": {"r²SCAN": 3.16, "r²SCAN+rVV10": 3.14, "PBEsol": 2.72, "HSE06": 3.19, "DD-PBE0": 3.18}, "methods_spread_percent_of_r²SCAN's": 15, "methods_agree_on_the_cells'_order": true, "rates": {"about": "log₁₀ of the rate a second of such a move, from each method's mean barrier, with an assumed prefactor of 10¹³ a second, no field, and the film and the charge unchanged. An error of 0.2 eV is 1.5 powers of ten at 400 °C.", "100 °C": {"r²SCAN": -29.7, "r²SCAN+rVV10": -29.4, "PBEsol": -23.7, "HSE06": -30.1, "DD-PBE0": -29.9, "r²SCAN's_slowest_and_fastest_cells": [-33.0, -26.4]}, "400 °C": {"r²SCAN": -10.7, "r²SCAN+rVV10": -10.5, "PBEsol": -7.4, "HSE06": -10.9, "DD-PBE0": -10.8, "r²SCAN's_slowest_and_fastest_cells": [-12.5, -8.9]}}, "by_cell": {"cell 1": {"search": "14 paths that a learned potential proposed, 323 pulls and 7 bands met 122 sites and 53 converged saddles, in 13,158 force calls, of which the last 5,167 gained little or nothing.", "barrier_eV": {"r²SCAN": 3.4, "r²SCAN+rVV10": 3.38, "PBEsol": 2.93, "HSE06": 3.47, "DD-PBE0": 3.46}, "r²SCAN": {"lowest_site": {"film's_bonds_changed": {"broken": {"Nb–O": 2}, "made": {"Nb–O": 2}}, "neighbours_Å": "O 2.61", "guest's_Bader_charge_e": 0.85, "cell's_moment_μB": 0, "film's_strain_energy_eV": 0.3, "atoms_within_3.6_Å_of_the_guest_xyz": "O -1.44 0.60 2.09; O 2.23 1.73 -0.10; O -1.60 1.39 -1.89; O -2.82 -0.52 0.24; O 1.30 -2.60 -0.33; O -0.04 3.18 -0.51; O -0.14 -2.22 2.39; O -1.44 -2.94 0.19; O 2.91 -0.54 -1.53; O 0.81 0.30 3.30; O 0.90 1.67 -2.95; Nb 1.50 2.84 -1.47"}, "highest_top": {"distance_from_the_lowest_site_Å": 8.0, "film's_bonds_changed_since_then": {"broken": {"Nb–O": 1}, "made": {"Nb–O": 2}}, "neighbours_Å": "O 2.23, O 2.49, O 2.50, O 2.66, O 2.70, Nb 2.72", "guest's_Bader_charge_e": 0.83, "cell's_moment_μB": 0, "highest_filled_level": {"over_the_film's_valence_edge_eV": 0.65, "share_on_the_guest": 0.26}, "film's_strain_energy_eV": 1.9, "atoms_within_3.6_Å_of_the_guest_xyz": "O 0.67 2.07 0.52; O -0.34 0.60 2.39; O 0.08 -2.19 1.20; O -2.10 -1.21 -1.10; O 1.04 1.11 -2.23; Nb -0.56 -2.58 -0.64; O -1.59 1.83 -1.47; Nb 0.46 2.63 -1.38; O 1.96 -0.32 2.27; O 0.38 -1.95 -2.31; Nb 1.51 1.57 2.30; Nb -3.15 0.24 -1.50; O -3.42 0.93 0.35"}, "hops": [{"top_eV": 2.73, "neighbours_at_the_top_Å": "O 2.22, O 2.46, O 2.55, O 2.68, Nb 2.80", "next_site_eV": 0.92, "neighbours_there_Å": "O 2.49, O 2.65, O 2.71", "guest_moves_Å": 4.6, "film's_largest_move_Å": 1.2, "lesser_sites_passed": 3}, {"top_eV": 2.9, "neighbours_at_the_top_Å": "O 2.54, O 2.57, O 2.59, O 2.62", "next_site_eV": 2.22, "neighbours_there_Å": "O 2.45, O 2.62, O 2.68, Nb 3.08", "guest_moves_Å": 5.9, "film's_largest_move_Å": 1.3}, {"top_eV": 3.4, "neighbours_at_the_top_Å": "O 2.23, O 2.49, O 2.50, O 2.66, O 2.70, Nb 2.72", "next_site_eV": 1.44, "neighbours_there_Å": "O 2.55, O 2.61, O 2.71", "guest_moves_Å": 4.0, "film's_largest_move_Å": 1.3}, {"top_eV": 1.69, "neighbours_at_the_top_Å": "O 2.48, O 2.58, O 2.63", "next_site_eV": 1.52, "neighbours_there_Å": "O 2.44, O 2.54, Nb 3.14", "guest_moves_Å": 1.9, "film's_largest_move_Å": 0.8, "lesser_sites_passed": 1}], "film's_bonds_changed_at_the_end": {"broken": {"Nb–O": 2}, "made": {"Nb–O": 2}}, "lasting_change_in_the_film_eV": -0.04}}, "cell 2": {"search": "3 paths that a learned potential proposed, 282 pulls and 13 bands met 151 sites and 54 converged saddles, in 16,303 force calls, of which the last 4,915 gained little or nothing.", "barrier_eV": {"r²SCAN": 2.92, "r²SCAN+rVV10": 2.9, "PBEsol": 2.51, "HSE06": 2.9, "DD-PBE0": 2.91}, "r²SCAN": {"lowest_site": {"film's_bonds_changed": {"broken": {"Nb–O": 18}, "made": {"Nb–O": 22}}, "neighbours_Å": "O 2.62", "guest's_Bader_charge_e": 0.83, "cell's_moment_μB": 0, "film's_strain_energy_eV": -1.36, "atoms_within_3.6_Å_of_the_guest_xyz": "O 0.37 -1.64 -2.00; O -2.28 1.33 0.63; O 0.26 0.63 2.71; O 0.22 -2.81 0.64; O 2.33 1.53 1.00; O -0.14 2.91 0.87; O -1.19 -1.59 2.52; O -0.77 0.67 -3.10; O 2.90 -1.25 0.84; Nb 1.07 2.17 2.26; O -2.98 -1.53 0.59; O 0.90 3.06 -1.49; Nb -1.62 -2.96 1.19; O -1.81 2.73 -1.48"}, "highest_top": {"distance_from_the_lowest_site_Å": 9.1, "film's_bonds_changed_since_then": {"broken": {"Nb–O": 1}, "made": {"Nb–O": 3}}, "neighbours_Å": "O 2.17, O 2.45, O 2.55, O 2.56, Nb 2.76", "guest's_Bader_charge_e": 0.81, "cell's_moment_μB": 0, "highest_filled_level": {"over_the_film's_valence_edge_eV": 0.57, "share_on_the_guest": 0.27}, "film's_strain_energy_eV": 0.36, "atoms_within_3.6_Å_of_the_guest_xyz": "O 0.10 0.09 -2.17; O -0.20 2.33 -0.71; O 0.68 -2.25 -0.99; O -0.78 1.60 1.84; Nb -0.56 -0.18 2.69; O 0.73 -1.68 2.12; Nb -0.27 -1.69 -2.72; Nb 0.83 -3.05 0.67; Nb 0.74 2.06 -2.41; Nb -1.58 2.85 0.73; O 2.55 1.10 -1.93; O -2.28 -0.73 2.43; O 1.22 0.73 3.26; O -1.90 -2.16 -2.12"}, "hops": [{"top_eV": 1.99, "neighbours_at_the_top_Å": "O 2.48, O 2.57, O 2.60, O 2.70, Nb 2.98", "next_site_eV": 0.65, "neighbours_there_Å": "O 2.63, O 2.65", "guest_moves_Å": 5.7, "film's_largest_move_Å": 0.4}, {"top_eV": 1.19, "neighbours_at_the_top_Å": "O 2.57, O 2.61, O 2.62, O 2.69", "next_site_eV": 0.59, "neighbours_there_Å": "O 2.63, O 2.65", "guest_moves_Å": 2.8, "film's_largest_move_Å": 0.6, "lesser_sites_passed": 1}, {"top_eV": 2.92, "neighbours_at_the_top_Å": "O 2.17, O 2.45, O 2.55, O 2.56, Nb 2.76", "next_site_eV": 0.29, "neighbours_there_Å": "O 2.63, O 2.66, O 2.71", "guest_moves_Å": 4.1, "film's_largest_move_Å": 0.8}], "film's_bonds_changed_at_the_end": {"broken": {"Nb–O": 1}, "made": {"Nb–O": 2}}, "lasting_change_in_the_film_eV": 0.0}}}, "run_times": ["further relaxations at one charge, in r²SCAN at the searches' cutoff, in our DFT code, 2 runs (106 atoms): 60 to 70 s each on one H100.", "a stretch of the search for hops, in r²SCAN at the searches' cutoff, in our DFT code, 4 runs (106 atoms): 293 to 1,207 s each on one H100.", "searches for saddles and their ends with a learned potential, and not DFT, 4 runs (106 atoms): 669 to 777 s each on one shared H100.", "saddles from proposed paths, in r²SCAN at the searches' cutoff, in our DFT code, 2 runs (106 atoms): 52 to 322 s each on one H100.", "single points in r²SCAN, with the search for lower states, in our DFT code, 7 runs (105 to 106 atoms): 128 to 815 s each on 8 vCPUs (AMD EPYC 9755).", "single points in r²SCAN, then r²SCAN+rVV10, then PBEsol, with the search for lower states, in our DFT code, 4 runs (106 atoms): 144 to 212 s each on 8 vCPUs (AMD EPYC 9755).", "single points in HSE06, then DD-PBE0, with the search for lower states, in our DFT code, 4 runs (106 atoms): 16 to 32 s each on one H100.", "relaxations of the film with the guest taken out, in r²SCAN at the searches' cutoff, in our DFT code, 2 runs (105 atoms): 224 to 254 s each on 4 vCPUs (AMD EPYC 9755).", "bands that could complete a lower chain, in r²SCAN at the searches' cutoff, in our DFT code (106 atoms): 46 s on one H100."]}